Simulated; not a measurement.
{"formula": "Tl4Bi2S5", "space_group": "Pnma", "property": "Bader charges", "method": {"name": "r²SCAN+rVV10, with Bader's analysis of the density", "program": "our DFT code", "known_error": "In our tests on over 100 crystals, our DFT code's and VASP's mean charges of an element differed by 0.01 e in the median, and by about 0.3 e at most, in perchlorates, where our DFT code's match a calculation with all the electrons."}, "notes": ["Sites are numbered by element in the order of the structure's list, and are given only where an element's atoms differ by 0.05 e or more.", "A Bader charge is not an oxidation state: in a salt it's usually smaller, and in an alloy it also counts how the atoms share the space.", "Our own script averages the atoms' charges, and gives any maximum of the density on a bond between two like atoms of a non-metal or metalloid to those atoms.", "The values leave out spin–orbit coupling.", "The remaining notes are on the crystal's structure and ground state.", "The ground state's band edges weren't searched for again with spin–orbit coupling, so its gap with that may be too wide. The ground state's two gaps alone don't show whether spin–orbit coupling has inverted the bands.", "Without spin–orbit coupling, the gap in r²SCAN+rVV10 of a compound of Pb, Bi or Po can be far wider than the real one, as it is in PbTe and Bi₂Te₃.", "With spin–orbit coupling a gap in r²SCAN+rVV10 is usually too narrow, unless the bands are inverted, so it needn't be nearer the real one than the gap without."], "structure": {"cell": {"a": 16.827, "b": 4.087, "c": 17.404}, "sites": [["Tl", "4c", 0.075, 0.25, 0.0825], ["Tl", "4c", 0.3044, 0.25, 0.0806], ["Tl", "4c", 0.3161, 0.25, 0.4338], ["Tl", "4c", 0.3152, 0.25, 0.7314], ["Bi", "4c", 0.0591, 0.25, 0.4114], ["Bi", "4c", 0.0709, 0.25, 0.7578], ["S", "4c", 0.0474, 0.25, 0.9085], ["S", "4c", 0.0463, 0.25, 0.2573], ["S", "4c", 0.0682, 0.25, 0.5823], ["S", "4c", 0.3169, 0.25, 0.2681], ["S", "4c", 0.3328, 0.25, 0.9013]], "relaxed_in": "r²SCAN+rVV10", "starting_structure": "a measured one from the Crystallography Open Database"}, "values": {"mean_charges_e": {"Tl": 0.54, "Bi": 1.34, "S": -0.97}, "charges_of_unlike_sites_e": {"S1": -0.96, "S2": -0.97, "S3": -1.01, "S4": -0.97, "S5": -0.95}, "mean_basin_volumes_Å3": {"Tl": 29.9, "Bi": 22.1, "S": 27.1}}, "ground_state": {"method": "r²SCAN+rVV10", "program": "our DFT code", "energy_above_hull_meV_per_atom": 0, "magnetic_order": "none"}, "run_times": {"this_property": ["Our DFT code, r²SCAN+rVV10 single point with Bader charges (44 atoms, 40 k-points): 60 s on 16 vCPUs (AMD EPYC)."]}}